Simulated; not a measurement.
{"formula": "EuRu4Sb12", "space_group": "Im-3", "property": "sound speeds, the Debye temperature, and rough estimates of the thermal conductivity", "method": {"name": "Christoffel's equation for sound, starting from the crystal as relaxed in PBE+D3", "program": "dft", "run_in": "PBE+D3", "by_quantity": ["Debye temperature, longitudinal speed of sound, transverse speed of sound: PBE+D3, from the elastic constants"], "in_general": "The elastic constants, from strained cells in the ground state's own method, give the speeds and the Debye temperature. Cahill's model gives the conductivity of a glass, and Slack's formula a rough one for the crystal, with no scattering calculated and the anharmonicity guessed from Poisson's ratio. In our test on 51 measured crystals, with r²SCAN's elastic constants, Slack's was typically off by a factor of 2.6, either way. The ground state's own program gives the stresses. Our own scripts fit the elastic constants to them, and apply the published formulas."}, "structure": {"cell": {"a": 9.283}, "sites": [["Eu", "2a", 0, 0, 0], ["Ru", "8c", 0.25, 0.25, 0.25], ["Sb", "24g", 0, 0.158, 0.342]], "relaxed_in": "PBE+D3", "starting_structure": "a calculated one from the Materials Project"}, "values": {"longitudinal_sound_speed_of_a_polycrystal_in_km/s": 4.46, "shear_sound_speed_of_a_polycrystal_in_km/s": 2.39, "Debye_mean_of_the_sound_speeds_in_km/s": 2.65, "highest_sound_speed_in_any_direction_in_km/s": 4.83, "lowest_sound_speed_in_any_direction_in_km/s": 2.11, "acoustic_impedance_of_a_polycrystal_in_MRayl": 37.4, "Debye_temperature_from_the_elastic_constants_in_K": 275, "least_lattice_thermal_conductivity_at_300_K_by_Cahill's_model_in_W/(m_K)": 0.59, "lattice_thermal_conductivity_at_300_K_by_Slack's_formula_in_W/(m_K)": null}, "notes_on_the_results": {"notes": ["Sound, from the elastic constants by the DFT code's PBE+D3: in a polycrystal 4.46 km/s lengthwise and 2.39 in shear, from a bulk modulus of 103 GPa, a shear modulus of 47.9 GPa and a density of 8.38 g/cm³. Its acoustic impedance is 37.4 MRayl.", "The three waves' speeds in km/s are 4.83, 2.11 and 2.11 along a. Over all directions they range from 2.11 to 4.83.", "Debye temperature: 275 K, from a mean speed of 2.65 km/s, which is over the single crystal's directions and weights the slowest waves most.", "Cahill's model gives 0.59 W/(m K) at 300 K for the conductivity that its lattice would have as a glass, which is roughly the least that it could have.", "In PBE+D3 it is a metal, whose electrons carry and scatter heat, so Slack's estimate is left out."]}, "run_times": {"this_calculation": ["PBE+D3 relaxation in a fixed cell for the elastic constants, 3 runs (17 atoms, 9×9×9 k-mesh, spin-polarised): from 66 s (3 steps) to 9.1 min (5 steps) on 16 vCPUs (AMD EPYC), summing to 17 min."]}}